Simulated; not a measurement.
{"formula": "Ca3Co2Ge4", "space_group": "C2/m", "property": "orbital make-up of the electronic states", "method": {"name": "r²SCAN, with Löwdin's projections of the states", "program": "our DFT code", "known_error": "In our tests on 61 crystals, our DFT code and VASP agreed within 0.05 eV on a centre and 1 point on a share nine times in ten, but another choice of orbitals often changes a share by 10 to 60% of itself, and typically moves a centre by 0.1 eV, or by 0.3 for an early metal's d and 0.7 for a metal's p."}, "notes": ["Our DFT code projects the states on free atoms' orbitals, made orthogonal by Löwdin's method, and our own script averages over energy, so counts and shares are approximate.", "A shell's centre is the mean energy of the middle 80% of its filled states, over all its element's atoms, and its marks are the means around their 10% and 90% points. Its count includes its share of the bonds, so a formally empty shell has one too.", "Energies are from the Fermi level, and states are counted down to −12 eV, or −17 for Ge 4s and Ge 4p. A shell may have gaps between its marks, so its centre is a mean and needn't be a level. Weight in a distant band can pull a mark far out, and the centre too.", "Densities of states are of both spins, and are converged to about 5%, except beside narrow peaks and in dips. Those at the Fermi level are averaged over about 0.1 eV, so beside a steep edge they take in its tail.", "The rest of the states lies in shells that aren't named, such as most elements' outer s, or in no orbital, as between the atoms. Most metals' empty p shells aren't projected on, so their neighbours' counts and shares take in part of that weight.", "The empty d shell of Ca is projected on for the shares, and not for the counts.", "The d shell of Ca is wide enough to take in part of the neighbours' states, so its weight at the Fermi level can be too high.", "The remaining notes are on the crystal's structure and ground state.", "r²SCAN puts the magnetic metals Cr, Fe and Co too low in energy beside many of their compounds, so one that has been made can seem unstable, most of all where that element is among its competing phases.", "A non-collinear magnetic order, of which none was calculated, may be lower.", "r²SCAN can give a metal moments that are too large, or that the real one lacks, and can choose the wrong order."], "caution": "The crystal's structure or ground state is in some doubt; see the notes after the results.", "structure": {"cell": {"a": 10.945, "b": 4.179, "c": 8.083, "beta": 106.33}, "sites": [["Ca", "2a", 0, 0, 0], ["Ca", "4i", 0.3866, 0, 0.3093], ["Co", "4i", 0.3076, 0, 0.6377], ["Ge", "4i", 0.1134, 0, 0.4059], ["Ge", "4i", 0.2811, 0, 0.9175]], "relaxed_in": "r²SCAN", "starting_structure": "a calculated one from the Alexandria database"}, "values": {"filled_shells": {"Co 3d": {"electrons_per_atom": 7.9, "centre_eV": -2.07, "lower_mark_eV": -3.5, "upper_mark_eV": -0.6}, "Ge 4s": {"electrons_per_atom": 1.6, "centre_eV": -8.67, "lower_mark_eV": -10.4, "upper_mark_eV": -4.6}, "Ge 4p": {"electrons_per_atom": 3.4, "centre_eV": -2.71, "lower_mark_eV": -5.3, "upper_mark_eV": -0.8}}, "states_at_the_fermi_level_per_eV_per_atom": 0.46, "mean_states_per_eV_per_atom_in_ranges_from_the_fermi_level": {"−1.5 to 0 eV": 0.69, "−0.3 to 0 eV": 0.44, "0 to 0.3 eV": 0.49, "0 to 1.5 eV": 0.51}, "shares_at_the_fermi_level_percent": {"Co 3d": 42, "Ge 4p": 29, "Ca 3d": 20, "Ge 4s": 3, "the rest": 6}, "states_at_the_fermi_level_per_eV_per_atom_of_its_element": {"Ca 3d": 0.28, "Co 3d": 0.88, "Ge 4s": 0.031, "Ge 4p": 0.3}}, "ground_state": {"method": "r²SCAN", "program": "our DFT code", "energy_above_hull_meV_per_atom": 61, "magnetic_order": "antiferromagnetic"}, "notes_on_the_results": {"notes": ["Within 1.5 eV of the Fermi level the density of states, per eV and atom and averaged over about 0.1 eV, is highest (0.92) at −1.45 eV. Within 1.5 eV of the Fermi level it is lowest (0.42) at +0.45 eV.", "The remaining notes are on the crystal's structure and ground state.", "In its magnetic order, a distortion strains the crystal by up to 0.2% and shifts atoms by up to 0.02 Å, which is averaged out in the structure that is given."]}, "run_times": {"this_property": ["Our DFT code, r²SCAN single point with density of states, 2 runs (18 atoms, 175 k-points, 972-point k-mesh for the density of states, spin-polarised): 5.5 to 5.8 min each on 16 vCPUs (AMD EPYC).", "Of these, the runs added for the analysis of the shells (methods run: r²SCAN) used 87 vCPU-minutes.", "Of these, the runs added for the analysis of the Fermi level (methods run: r²SCAN) used 94 vCPU-minutes.", "A calculation may also rest on runs that weren't added for it."]}}